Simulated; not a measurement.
{"formula": "TiPt2Zn3", "space_group": "C2/m", "property": "relaxed structure and formation energy", "method": {"name": "r²SCAN", "program": "our DFT code", "known_error": "On alloys and other crystals with few anions or none in our tests, it missed measured formation enthalpies by 0.05 eV per atom and volumes by 1.5% on average. Its competing phases and elements may have used any of our builds. Put on one zero, their energies agreed within 0.13 meV per atom in nine of ten, but about one magnetic run in fifty ended in another state."}, "notes": ["A learned potential took the relaxation's first steps, and DFT finished it. No distortion of lower symmetry was looked for, except any that an order of spins or orbitals brings, so the crystal may be unstable against one.", "The values with spin–orbit coupling rest on a further run, with no atom moved. All the others leave it out. In our tests on six compounds, our DFT code and VASP differed by 0.01 eV per atom on average in the coupling's effect on the formation energy.", "The hull is built from a list of measured and predicted phases of these elements, in the same method. Most of those were relaxed by a learned potential and then loosely by DFT, which in a few left the potential's cell as it was.", "In our tests the cohesive energies of 22 transition metals missed by 0.4 eV per atom on average, and a compound carries its elements' errors in proportion.", "The states at the Fermi level are averaged over about 0.1 eV.", "A label such as Pt1 counts that element's sites, in the structure's order.", "The formation energy is relative to ω-Ti (lower in r²SCAN than its usual form), fcc Pt and hcp Zn.", "Our list of phases has no other structure of this formula, so none was compared."], "structure": {"cell": {"a": 14.107, "b": 3.737, "c": 7.937, "beta": 123.81}, "sites": [["Ti", "4i", 0.0945, 0, 0.2174], ["Pt", "4i", 0.2406, 0, 0.6256], ["Pt", "4i", 0.4222, 0, 0.0553], ["Zn", "4i", 0.0798, 0, 0.7051], ["Zn", "4i", 0.2512, 0, 0.1206], ["Zn", "4i", 0.4162, 0, 0.5417]], "relaxed_in": "r²SCAN", "before_relaxation": {"source": "a calculated one from the Alexandria database", "space_group": "C2/m", "cell": {"a": 14.223, "b": 3.781, "c": 8.001, "beta": 123.72}, "sites": [["Ti", "4i", 0.0943, 0, 0.2168], ["Pt", "4i", 0.2415, 0, 0.6255], ["Pt", "4i", 0.422, 0, 0.0537], ["Zn", "4i", 0.0797, 0, 0.7058], ["Zn", "4i", 0.2511, 0, 0.1211], ["Zn", "4i", 0.4157, 0, 0.5426]]}}, "values": {"formation_energy_eV_per_atom": -0.623, "energy_above_hull_meV_per_atom": 36, "cohesive_energy_eV_per_atom": 4.03, "band_gap_eV": 0.0, "states_at_fermi_level_per_eV_per_atom": 0.29, "unenhanced_sommerfeld_coefficient_mJ_per_K2_per_mol_of_atoms": 0.68, "density_g_per_cm3": 12.12, "volume_Å3_per_atom": 14.49, "magnetic_order": "none", "formation_energy_with_spin_orbit_eV_per_atom": -0.611, "band_gap_with_spin_orbit_eV": 0.0, "states_at_fermi_level_with_spin_orbit_per_eV_per_atom": 0.29, "dimensions_of_bonding": 3, "is_polar": false, "nearest_neighbours_Å": {"Pt–Zn": 2.62, "Zn–Zn": 2.66, "Ti–Pt": 2.69}, "neighbours": {"Ti": "7 Pt at 2.69 to 2.77 Å, 4 Zn (1 at 2.71, 2 at 2.74 and 1 at 2.85 Å) and 1 Ti at 2.96 Å [cuboctahedron]", "Pt1": "6 Zn at 2.62 to 2.90 Å, 3 Ti (2 at 2.69 and 1 at 2.70 Å) and 3 Pt (2 at 2.85 and 1 at 2.91 Å) [cuboctahedron]", "Pt2": "6 Zn at 2.68 to 2.76 Å, 4 Ti (2 at 2.75 and 2 at 2.77 Å) and 2 Pt at 2.78 and 2.91 Å [cuboctahedron]", "Zn1": "3 Pt (1 at 2.67 and 2 at 2.68 Å), 8 Zn at 2.68 to 2.80 Å and 1 Ti at 2.85 Å [cuboctahedron]", "Zn2": "6 Zn at 2.66 to 2.82 Å, 5 Pt (2 at 2.70, 1 at 2.73 and 2 at 2.76 Å) and 1 Ti at 2.71 Å [cuboctahedron]", "Zn3": "4 Pt (2 at 2.62, 1 at 2.70 and 1 at 2.90 Å), 6 Zn at 2.68 to 2.82 Å and 2 Ti at 2.74 Å [cuboctahedron]"}, "lowest_mixture_of_other_formulas": [{"formula": "PtZn3", "space_group": "I4/mmm", "share_of_atoms": 0.444, "formation_energy_eV_per_atom": -0.441, "structure_is_from": "the Materials Project"}, {"formula": "TiPtZn", "space_group": "Cmcm", "share_of_atoms": 0.333, "formation_energy_eV_per_atom": -0.786, "structure_is_by_analogy": true}, {"formula": "TiPt2Zn", "space_group": "I4/mmm", "share_of_atoms": 0.222, "formation_energy_eV_per_atom": -0.906, "structure_is_from": "our own calculations"}], "energy_above_that_mixture_meV_per_atom": 36}, "notes_on_the_results": {"notes": ["No lower state came from starting with parallel or opposed spins.", "Its electrons could fill whole bands, but these overlap the next by at least 1.67 eV."]}, "run_times": {"relaxation_and_ground_state": ["The learned potential PET-MAD, first guess at the structure, which DFT may not use (12 atoms): 12 s on 4 vCPUs (AMD EPYC).", "Our DFT code, r²SCAN single point, 4 runs (12 atoms): from 15 s (200 k-points, light settings) to 19 s (48 k-points, spin-polarised) on 4 vCPUs (AMD EPYC), summing to 66 s.", "Our DFT code, r²SCAN single point, 9 runs: from 8 s (12 atoms, 200 k-points, spin-polarised, light settings) to 42 s (24 atoms, 120 k-points, spin-polarised, light settings) on 16 vCPUs (AMD EPYC), summing to 2.9 min.", "Our DFT code, r²SCAN relaxation (12 atoms, 240 k-points, 6 steps): 20 s on 16 vCPUs (AMD EPYC).", "Our DFT code, r²SCAN single point with band energies (12 atoms, 288 k-points, bands at 314 k-points): 16 s on 16 vCPUs (AMD EPYC).", "Our DFT code, r²SCAN single point with density of states (12 atoms, 120 k-points, 960-point k-mesh for the density of states): 10 s on 16 vCPUs (AMD EPYC).", "Our DFT code, r²SCAN+SOC single point with density of states (12 atoms, 120 k-points, 960-point k-mesh for the density of states): 46 s on 16 vCPUs (AMD EPYC).", "Together these used 77 vCPU-minutes."]}}